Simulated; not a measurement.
{"formula": "C6H15SSb", "space_group": "P31c", "property": "Mössbauer parameters", "of": {"nucleus": "121Sb"}, "method": {"name": "r²SCAN+rVV10", "program": "dft", "known_error": "In our tests its isomer shifts missed 16 measured ones by 0.5 mm/s on average, and its quadrupole couplings missed 83 measured ones of various elements, three of them Sb's, by 10% in the median."}, "notes": ["The parameters are for atoms at rest. Velocities are for the γ ray of 37.13 keV. The coupling is eQVzz, for the ground level's tabulated quadrupole moment Q of −543 mb (Stone, IAEA, INDC(NDS)-0833, 2021).", "The isomer shift is against InSb, from the density at the nucleus by a straight line that is fitted to the measured shifts of 16 sites. In our tests that line put InSb itself at +0.47 mm/s, and not at zero. How well it ranks similar crystals hasn't been tested.", "Spin–orbit coupling is left out, which can move the gradients at and beside Sb. In our tests it moved some heavy elements' by next to nothing, and Bi's in Bi₂Se₃ by over half.", "The remaining notes are on the crystal's structure and ground state.", "In a crystal of molecules, the gap in r²SCAN+rVV10 was typically 35 to 45% narrower than by G₀W₀ in our tests."], "values": {"sites": {"Sb": {"isomer_shift_mm_per_s": 2.71, "quadrupole_coupling_mm_per_s": -3.17, "Vzz_1e21_V_per_m2": 7.23, "asymmetry": 0, "Vzz_axis": "along c (towards a neighbouring S)"}}}, "structure": {"cell": {"a": 9.147, "c": 6.18}, "sites": [["C", "6c", 0.1257, 0.2844, 0], ["C", "6c", 0.1502, 0.7252, 0.1199], ["Sb", "2b", "1/3", "2/3", -0.0043], ["H", "6c", 0.0111, 0.2924, 0.0208], ["H", "6c", 0.0271, 0.6103, 0.1032], ["H", "6c", 0.0618, 0.9002, 0.0607], ["H", "6c", 0.1377, 0.8487, 0.827], ["H", "6c", 0.1787, 0.7496, 0.2922], ["S", "2b", "1/3", "2/3", 0.6259]], "relaxed_in": "r²SCAN+rVV10", "starting_structure": "a measured one from the Crystallography Open Database"}, "ground_state": {"method": "r²SCAN+rVV10", "program": "dft", "energy_above_hull_meV_per_atom": 109, "magnetic_order": "none"}, "notes_on_the_results": {"notes": ["By Löwdin's projections, Sb's valence shell holds 1.27 s and 2.39 p electrons, of which the p orbital along the axis of Vzz holds 0.76 electrons, and the two across it 0.81 each on average. These counts move charge from anions to cations, so they compare only between sites with like neighbours, and to about 0.03 electron. In our tests an imbalance of under 0.2 electron followed the gradient poorly. In a few test crystals an s electron was worth about −19 mm/s of shift, and a p electron +1."]}, "run_times": {"this_property": ["r²SCAN+rVV10 single point with electric field gradients (46 atoms, 96 k-points): 14 s on 16 vCPUs (AMD EPYC).", "r²SCAN+rVV10 single point (46 atoms, 96 k-points): 15 s on 16 vCPUs (AMD EPYC).", "Together these used 7.7 vCPU-minutes."]}}